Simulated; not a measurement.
{"formula": "NiTcO5", "space_group": "C2/c", "property": "orbital make-up of the electronic states", "method": {"name": "r²SCAN+U (U = 2.4 eV on Ni), with Löwdin's projections of the states", "program": "our DFT code", "known_error": "In our tests on eleven compounds of Cr to Ni, VASP's U, which acts on other orbitals than our DFT code's, gave the d states 1 to 9 points more of the valence edge, in one made the lowest empty state another band's, and moved the d states' centre up by up to 0.4 eV and the anion's p down by up to 0.6 in the five where those were compared, while another choice of orbitals often changes a share by 10 to 60% of itself."}, "notes": ["Our DFT code projects the states on free atoms' orbitals, made orthogonal by Löwdin's method, and our own script averages over energy, so counts and shares are approximate.", "A shell's centre is the mean energy of the middle 80% of its filled states, over all its element's atoms, and its marks are the means around their 10% and 90% points. Its count includes its share of the bonds, so a formally empty shell has one too.", "What a shell has below the lowest energy that is counted, as in the 2s bands of N, O and F, is left out, so its count can be short.", "Energies are from the valence-band top, and states are counted down to −12 eV. A shell may have gaps between its marks, so its centre is a mean and needn't be a level. Weight in a distant band can pull a mark far out, and the centre too.", "The U lowers the filled states of the shell that it acts on and raises the empty ones, so these figures depend on its size.", "The shares of the highest filled and the lowest empty state are means over any states that are degenerate with them. Those within 0.3 eV can differ, since a flatter band nearby can outweigh that state.", "The rest of the states lies in shells that aren't named, such as most elements' outer s, or in no orbital, as between the atoms. Most metals' empty p shells aren't projected on, so their neighbours' counts and shares take in part of that weight.", "The remaining notes are on the crystal's structure and ground state.", "In our tests on oxides, the gap in r²SCAN with a U missed measured ones by 0.5 eV on average, and was about as often too wide as too narrow.", "r²SCAN+U can choose the wrong magnetic order, or give one to a crystal that really has none."], "values": {"filled_shells": {"Ni 3d": {"electrons_per_atom": 8.1, "centre_eV": -3.33, "lower_mark_eV": -5.9, "upper_mark_eV": -1.5}, "Tc 4d": {"electrons_per_atom": 4.2, "centre_eV": -6.18, "lower_mark_eV": -7.0, "upper_mark_eV": -4.5}, "O 2p": {"electrons_per_atom": 4.7, "centre_eV": -3.68, "lower_mark_eV": -6.5, "upper_mark_eV": -1.6}}, "shares_within_0.3_eV_of_the_valence_band_top_percent": {"O 2p": 63, "Ni 3d": 31, "Tc 4d": 2, "the rest": 4}, "shares_within_0.3_eV_of_the_conduction_band_bottom_percent": {"O 2p": 90, "Tc 4d": 3, "Ni 3d": 2, "the rest": 5}, "shares_of_the_highest_filled_state_percent": {"O 2p": 60, "Ni 3d": 30, "Tc 4d": 4, "the rest": 6}, "shares_of_the_lowest_empty_state_percent": {"O 2p": 91, "Tc 4d": 3, "the rest": 6}}, "structure": {"cell": {"a": 6.93, "b": 9.024, "c": 7.183, "beta": 111.94}, "sites": [["Ni", "4a", 0, 0, 0], ["Tc", "4e", 0, 0.3261, 0.25], ["O", "4e", 0, 0.9296, 0.25], ["O", "8f", 0.1032, 0.2133, 0.1204], ["O", "8f", 0.1929, 0.4342, 0.4168]], "relaxed_in": "r²SCAN+U (U = 2.4 eV on Ni)", "starting_structure": "a calculated one from the Alexandria database"}, "ground_state": {"method": "r²SCAN+U", "program": "our DFT code", "energy_above_hull_meV_per_atom": 175, "magnetic_order": "antiferromagnetic"}, "run_times": {"this_property": ["Our DFT code, r²SCAN+U single point with density of states (28 atoms, 100 k-points, 486-point k-mesh for the density of states, spin-polarised): 2.9 min on 16 vCPUs (Intel Xeon)."]}}